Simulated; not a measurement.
{"material": "amorphous SiO₂/largely crystalline HfO₂ with an oxide layer of 75% Nb and 25% Ac", "family": "dipole layers between amorphous silica and largely crystalline hafnia", "design": {"dopant": "Ac", "codopant": "Nb", "share": 75}, "added_cations_1e14_per_cm2": {"Ac": 1.81, "Nb": 5.44}, "method": "Learned potentials made this structure. NEP89 quenched the two films, and PET-MAD relaxed them, and then, with every mass set to 25 u, melted the middle of the stack at 5000 K, held it at 3200 K for 4.5 ps, cooled it to 1400 K in 9 ps and then to 100 K, and relaxed it. r²SCAN at 500 eV (PAW, Γ point, dipole correction) then relaxed it for up to 12 steps, towards 0.12 eV/Å. Atoms tagged 0 stayed where the potentials put them, and those tagged 2 moved as one body. The undoped stacks' and crystalline oxides' values were calculated beforehand in the DFT code, with the same PAW files. A threshold shift is the vacuum step of a blank, which is the same stack with a layer of HfO₂, less this stack's.", "check_against_measurements": "This method missed its check: for six elements, differences between mean shifts were 0.32 V off, where 0.25 was allowed and predicting no change gives 0.44. That supports a large change's direction, and not its size. The other quantities are unchecked. No measured shift was compared for Ac. No measured shift was compared for Nb.", "limits": "There is no silicon channel, gate metal or fixed charge, and the layer was put at the interface by hand. The potentials have no explicit long-range electrostatics. PET-MAD's energies favour large dipoles more than r²SCAN's do, so it probably exaggerates differences between layers. The slab's free faces can set its gap. The melt's height is fixed by an assumed volume for each oxide, which the added thickness mostly repeats.", "note": "This is one small glass. Its step scatters from glass to glass by 0.6 to 1.2 V, depending on the layer, so only the mean of many is a prediction. A state's shares are as the DFT code divides it among the atoms, and another division would give other shares.", "zero_of_the_shifts": "The blank only adds HfO₂ to HfO₂, which should shift nothing, yet its vacuum step lies 0.26 ± 0.05 V from that of the stack with no layer, for an unknown cause. So the zero of these shifts is unsure by about that much, and those from the blank were mostly more negative than the measured ones. This layer's mean shift is negative from the blank and positive from the stack with no layer, so the calculation doesn't show which way it moves a threshold.", "threshold_shift_of_all_cells_V": {"mean": -0.181, "standard_error": 0.074, "cells": 128, "mean_from_the_stack_with_no_layer": 0.084}, "r2SCAN": {"vacuum_step_hafnia_less_silica_eV": -1.764, "slab_gap_eV": 3.907, "highest_filled_state_shares": {"O": 0.96, "Si": 0.0, "Hf": 0.01, "Nb": 0.02, "Ac": 0.01}, "lowest_empty_state_shares": {"O": 0.34, "Si": 0.0, "Hf": 0.03, "Nb": 0.63, "Ac": 0.0}, "threshold_shift_V": 0.968, "largest_force_left_eV_per_angstrom": 0.11, "dopants": {"Ac": {"effective_coordination_number": 6.55, "oxygen_bond_angstrom": 2.594, "share_of_its_oxygens_on_Si": 0.0, "share_of_its_oxygens_on_Hf": 0.73}, "Nb": {"effective_coordination_number": 4.33, "oxygen_bond_angstrom": 1.898, "share_of_its_oxygens_on_Si": 0.13, "share_of_its_oxygens_on_Hf": 0.48}}, "Si_O_Si_bridges": 46, "oxygens_on_one_Si": 4, "O_O_bonds": 0}, "structure_from_the_learned_potentials": {"cell_angstrom": [10.5, 10.5, 30.0], "elements": "O Si O O Si O O O Si O O O Si Si O O Si O O Si Si Si O O O O O O O Si Si O O Si O Si Si O Si O O O O O O O Si O O Si O Si O Si O Si O O O Si O O O Si O O Si Si O O O O O O Hf O O Hf O Hf O Hf O O Hf O O O O O O Hf O O Hf Hf O O Hf O Hf O O O O O O Hf Hf Hf O Hf O Hf Hf O Hf O O O O Hf O O O Hf Hf O O Hf O O O Hf O O Hf O O O Hf O O O Nb O Nb O O O O O O O O Nb Ac Ac O O Nb O O Nb O O Nb O O O", "tags": "11101001111001111000000001101101110011010000100011111010011010010000101122212222121121212211212111112211211111222112112211221221122212111222122111111111111111111111111111", "positions_angstrom": [[0.048, 8.444, 12.754], [9.572, 9.598, 12.138], [5.979, 6.188, 9.2], [5.727, 4.44, 7.408], [2.972, 8.107, 11.014], [9.86, 3.636, 6.008], [4.069, 10.345, 7.747], [7.639, 7.82, 10.557], [0.662, 1.675, 11.964], [6.803, 3.842, 9.755], [5.851, 7.761, 12.589], [3.89, 1.062, 5.405], [5.192, 7.603, 6.193], [6.051, 1.01, 10.961], [0.821, 5.077, 10.289], [3.221, 5.736, 9.235], [1.644, 6.166, 9.38], [2.062, 2.992, 5.757], [9.553, 6.292, 6.166], [6.739, 4.906, 8.566], [4.602, 10.347, 6.202], [10.162, 10.208, 6.634], [0.714, 2.523, 7.945], [4.682, 3.587, 5.32], [3.867, 2.398, 7.663], [8.1, 9.243, 12.75], [2.184, 1.366, 12.395], [0.279, 1.008, 5.837], [8.898, 2.28, 9.252], [8.524, 8.664, 9.476], [3.622, 2.554, 6.044], [1.67, 7.622, 10.148], [4.734, 1.22, 11.91], [6.907, 8.625, 11.78], [6.201, 0.14, 6.369], [4.479, 6.776, 9.036], [10.424, 7.076, 13.628], [0.574, 1.499, 10.366], [4.22, 1.172, 8.689], [3.128, 1.089, 9.871], [7.399, 4.626, 5.432], [4.439, 8.884, 5.495], [8.222, 4.952, 7.88], [5.248, 6.187, 5.398], [5.656, 1.323, 9.41], [1.017, 6.368, 7.874], [5.783, 4.693, 5.816], [9.318, 7.638, 8.502], [10.488, 5.755, 12.702], [10.449, 4.587, 11.586], [2.95, 9.61, 11.564], [3.273, 0.685, 11.434], [7.376, 9.256, 16.044], [8.778, 4.847, 6.333], [6.317, 9.943, 11.071], [7.301, 9.563, 6.872], [8.658, 9.953, 6.093], [0.453, 3.234, 12.342], [3.138, 7.094, 12.245], [10.303, 7.266, 7.258], [7.33, 1.931, 11.361], [10.142, 0.188, 8.188], [4.367, 7.405, 7.563], [8.039, 3.048, 10.392], [7.586, 9.566, 8.475], [0.325, 8.695, 6.604], [10.347, 1.604, 8.956], [0.586, 2.57, 6.329], [8.944, 4.172, 11.136], [6.732, 8.081, 6.47], [9.474, 9.542, 10.504], [4.292, 7.986, 10.078], [8.794, 9.466, 22.665], [5.294, 6.743, 22.864], [1.795, 8.217, 24.25], [6.864, 2.949, 20.886], [3.536, 1.822, 24.674], [0.041, 0.381, 23.144], [5.288, 4.214, 22.668], [0.041, 5.63, 23.151], [9.077, 7.777, 19.447], [5.297, 8.216, 24.255], [3.791, 8.177, 20.318], [2.815, 2.113, 17.438], [7.042, 0.379, 23.151], [2.204, 10.362, 18.892], [7.04, 1.819, 24.679], [7.116, 5.455, 20.927], [0.044, 9.512, 24.617], [1.792, 6.743, 22.862], [8.978, 7.036, 14.402], [0.073, 6.8, 18.454], [1.791, 1.493, 22.858], [4.548, 10.224, 16.448], [8.788, 2.966, 24.255], [1.965, 9.306, 20.529], [3.586, 0.154, 21.043], [6.978, 8.129, 20.811], [8.697, 4.058, 20.568], [7.332, 4.137, 15.867], [1.789, 2.965, 24.251], [7.048, 9.513, 24.627], [0.033, 4.937, 21.043], [1.808, 10.454, 15.895], [3.544, 7.073, 24.674], [5.288, 5.838, 19.167], [7.361, 3.651, 18.331], [5.281, 4.168, 20.487], [8.656, 9.412, 20.527], [1.884, 8.441, 16.035], [0.041, 1.818, 24.675], [3.542, 5.63, 23.149], [8.793, 6.743, 22.863], [3.446, 1.535, 19.393], [1.83, 4.077, 20.546], [8.791, 1.496, 22.862], [3.36, 6.593, 19.133], [8.312, 10.443, 18.829], [3.546, 9.515, 24.626], [0.046, 7.07, 24.678], [1.864, 5.165, 18.794], [7.157, 1.668, 19.335], [5.3, 9.464, 22.669], [5.292, 1.492, 22.865], [1.49, 2.337, 19.675], [8.795, 8.217, 24.252], [7.042, 5.628, 23.152], [1.439, 7.527, 19.77], [10.32, 5.537, 16.79], [3.542, 0.379, 23.148], [7.032, 4.261, 24.629], [1.798, 9.464, 22.664], [6.781, 1.342, 17.26], [5.288, 2.967, 24.254], [5.303, 0.332, 19.098], [0.061, 10.158, 20.8], [5.389, 9.369, 20.518], [8.783, 4.216, 22.671], [7.046, 7.069, 24.68], [1.789, 4.214, 22.668], [7.168, 6.778, 19.274], [0.034, 4.261, 24.625], [3.537, 4.264, 24.626], [3.459, 5.436, 20.955], [4.33, 7.123, 13.758], [9.108, 2.299, 19.744], [5.803, 3.347, 16.838], [5.966, 6.933, 15.043], [1.092, 7.082, 14.747], [4.917, 2.229, 15.595], [10.13, 0.57, 12.583], [9.01, 5.333, 18.961], [2.246, 2.61, 14.87], [7.732, 6.564, 17.208], [4.524, 4.597, 16.869], [3.141, 1.362, 15.789], [2.194, 4.749, 16.001], [0.082, 0.922, 18.168], [5.129, 2.825, 18.811], [9.815, 2.884, 16.915], [6.107, 10.054, 17.296], [3.508, 8.428, 14.713], [7.051, 0.225, 21.026], [7.57, 7.455, 15.592], [3.719, 5.545, 14.367], [3.645, 2.949, 20.817], [8.793, 4.358, 17.107], [6.03, 8.466, 18.498], [2.809, 7.159, 17.255], [0.256, 8.376, 17.253]]}, "structure_after_r2SCAN": {"cell_angstrom": [10.5, 10.5, 30.0], "elements": "O Si O O Si O O O Si O O O Si Si O O Si O O Si Si Si O O O O O O O Si Si O O Si O Si Si O Si O O O O O O O Si O O Si O Si O Si O Si O O O Si O O O Si O O Si Si O O O O O O Hf O O Hf O Hf O Hf O O Hf O O O O O O Hf O O Hf Hf O O Hf O Hf O O O O O O Hf Hf Hf O Hf O Hf Hf O Hf O O O O Hf O O O Hf Hf O O Hf O O O Hf O O Hf O O O Hf O O O Nb O Nb O O O O O O O O Nb Ac Ac O O Nb O O Nb O O Nb O O O", "tags": "11101001111001111000000001101101110011010000100011111010011010010000101122212222121121212211212111112211211111222112112211221221122212111222122111111111111111111111111111", "positions_angstrom": [[0.117, 8.424, 12.75], [9.616, 9.559, 12.139], [5.977, 6.183, 9.2], [5.727, 4.44, 7.408], [2.997, 8.075, 11.061], [9.86, 3.636, 6.008], [4.069, 10.345, 7.747], [7.644, 7.806, 10.541], [0.672, 1.653, 11.955], [6.814, 3.846, 9.757], [5.903, 7.727, 12.59], [3.89, 1.062, 5.405], [5.192, 7.603, 6.193], [6.065, 0.999, 10.964], [0.822, 5.054, 10.27], [3.225, 5.729, 9.223], [1.649, 6.157, 9.382], [2.062, 2.992, 5.757], [9.553, 6.292, 6.166], [6.739, 4.906, 8.566], [4.602, 10.347, 6.202], [10.162, 10.208, 6.634], [0.714, 2.523, 7.945], [4.682, 3.587, 5.32], [3.867, 2.398, 7.663], [8.154, 9.185, 12.756], [2.194, 1.359, 12.379], [0.279, 1.008, 5.837], [8.904, 2.285, 9.261], [8.527, 8.662, 9.474], [3.622, 2.554, 6.044], [1.69, 7.585, 10.197], [4.744, 1.192, 11.91], [6.949, 8.605, 11.786], [6.201, 0.14, 6.369], [4.479, 6.776, 9.036], [10.555, 7.066, 13.647], [0.578, 1.474, 10.36], [4.22, 1.172, 8.689], [3.133, 1.07, 9.871], [7.399, 4.626, 5.432], [4.439, 8.884, 5.495], [8.222, 4.952, 7.88], [5.248, 6.187, 5.398], [5.659, 1.305, 9.412], [1.017, 6.368, 7.874], [5.783, 4.693, 5.816], [9.318, 7.638, 8.502], [10.574, 5.75, 12.702], [10.473, 4.581, 11.589], [2.959, 9.59, 11.584], [3.282, 0.663, 11.432], [7.561, 9.093, 16.136], [8.778, 4.847, 6.333], [6.367, 9.941, 11.099], [7.301, 9.563, 6.872], [8.658, 9.953, 6.093], [0.464, 3.213, 12.327], [3.195, 7.079, 12.305], [10.303, 7.266, 7.258], [7.33, 1.939, 11.363], [10.142, 0.188, 8.188], [4.367, 7.405, 7.563], [8.047, 3.056, 10.403], [7.586, 9.566, 8.475], [0.325, 8.695, 6.604], [10.347, 1.604, 8.956], [0.586, 2.57, 6.329], [8.956, 4.176, 11.154], [6.732, 8.081, 6.47], [9.496, 9.512, 10.505], [4.297, 7.97, 10.095], [9.139, 9.383, 22.782], [5.64, 6.66, 22.981], [2.14, 8.134, 24.367], [7.2, 2.887, 20.976], [3.882, 1.739, 24.791], [0.386, 0.298, 23.261], [5.633, 4.131, 22.785], [0.386, 5.547, 23.268], [9.396, 7.684, 19.572], [5.642, 8.134, 24.372], [4.128, 8.111, 20.413], [3.109, 2.04, 17.543], [7.388, 0.296, 23.268], [2.56, 10.286, 19.02], [7.386, 1.736, 24.796], [7.461, 5.384, 21.036], [0.39, 9.43, 24.734], [2.138, 6.66, 22.979], [9.129, 6.983, 14.458], [0.397, 6.738, 18.578], [2.136, 1.41, 22.975], [4.81, 10.109, 16.596], [9.134, 2.883, 24.372], [2.308, 9.231, 20.644], [3.924, 0.085, 21.168], [7.309, 8.062, 20.934], [9.037, 3.989, 20.676], [7.667, 4.06, 15.954], [2.134, 2.882, 24.368], [7.393, 9.43, 24.744], [0.373, 4.877, 21.153], [2.079, 10.358, 16.059], [3.889, 6.99, 24.791], [5.612, 5.76, 19.285], [7.698, 3.555, 18.401], [5.611, 4.095, 20.586], [8.994, 9.337, 20.634], [2.114, 8.346, 16.11], [0.386, 1.735, 24.792], [3.888, 5.547, 23.266], [9.139, 6.66, 22.98], [3.78, 1.475, 19.508], [2.172, 4.009, 20.661], [9.136, 1.413, 22.979], [3.682, 6.532, 19.222], [8.654, 10.36, 18.947], [3.892, 9.432, 24.743], [0.391, 6.988, 24.795], [2.217, 5.072, 18.901], [7.507, 1.587, 19.443], [5.645, 9.381, 22.786], [5.638, 1.409, 22.982], [1.839, 2.268, 19.802], [9.141, 8.134, 24.369], [7.387, 5.546, 23.269], [1.783, 7.449, 19.887], [10.623, 5.525, 16.895], [3.887, 0.296, 23.265], [7.377, 4.178, 24.746], [2.144, 9.381, 22.782], [7.092, 1.239, 17.372], [5.634, 2.884, 24.371], [5.628, 0.27, 19.224], [0.402, 10.071, 20.916], [5.721, 9.301, 20.634], [9.128, 4.133, 22.788], [7.391, 6.986, 24.797], [2.134, 4.131, 22.785], [7.482, 6.717, 19.387], [0.379, 4.178, 24.742], [3.883, 4.181, 24.743], [3.788, 5.373, 21.066], [4.444, 7.057, 13.783], [9.444, 2.24, 19.845], [6.134, 3.27, 16.928], [6.136, 6.802, 15.036], [1.228, 7.119, 14.762], [5.235, 2.11, 15.74], [10.153, 0.54, 12.582], [9.346, 5.245, 19.055], [2.575, 2.448, 14.944], [7.951, 6.451, 17.311], [4.87, 4.528, 16.95], [3.449, 1.241, 15.912], [2.469, 4.591, 16.176], [0.453, 0.837, 18.249], [5.446, 2.771, 18.909], [10.202, 2.874, 17.002], [6.386, 9.974, 17.412], [3.725, 8.389, 14.78], [7.394, 0.157, 21.145], [7.719, 7.295, 15.662], [3.844, 5.485, 14.42], [3.987, 2.882, 20.943], [9.12, 4.302, 17.202], [6.337, 8.403, 18.643], [3.058, 7.069, 17.346], [0.552, 8.329, 17.411]]}, "run_times": ["melt and quench of 2 cells with the learned potential PET-MAD, 64 runs (170 atoms): 3,037 to 6,193 s each on 4 vCPUs (AMD EPYC, Intel Xeon).", "r²SCAN relaxation, 128 runs (170 atoms): 350 to 2,711 s each on 16 vCPUs (AMD EPYC, Intel Xeon).", "HSE06 single point, 4 runs (170 atoms): 1,071 to 3,193 s each on 16 vCPUs (AMD EPYC, Intel Xeon)."]}